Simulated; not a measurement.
{"formula": "AlGeSe", "space_group": "R-3m", "property": "Seebeck coefficient against doping and temperature", "of": {"carriers": "holes"}, "method": {"name": "Boltzmann equation at a constant relaxation time, on HSE06's bands with spin–orbit coupling, as our own script fitted them to its levels and r²SCAN's", "program": "The DFT code and BoltzTraP2 26.3.1", "known_error": "In our only tests with gaps over 1 eV in r²SCAN, on three oxides and TiCoSb, whose gaps reach 2.2 eV, it fell short of all 14 measured coefficients, typically by a third. Our checks add no k-points between the lines that a note describes, so a value can occasionally be off by several times what they show, above all where many bands cross near an edge, as in a supercell."}, "notes": ["Each mass is that of one parabolic band with as many holes and the same conductivity or Seebeck coefficient.", "While one sign of carrier conducts, the coefficient depends on how the relaxation time changes with energy, and not on its length. The second set of values has scattering in proportion to the density of states, which in doped crystals missed measurements by more, nearly always falling short, and sometimes had the wrong sign.", "Doping only moves the Fermi level in the static crystal's bands, which is crude at 10²¹ per cm³. Phonon drag and polarons are left out, and whether the crystal can be so doped or so heated isn't calculated."], "caution": "Some of these results are doubtful; see the notes after them.", "structure": {"cell": {"a": 3.859, "c": 33.795}, "sites": [["Al", "6c", 0, 0, 0.2522], ["Ge", "6c", 0, 0, 0.18], ["Se", "6c", 0, 0, 0.3827]], "relaxed_in": "r²SCAN+rVV10", "starting_structure": "a calculated one, made by putting other elements into a structure from the Materials Project or the Crystallography Open Database and relaxing it with the learned potential PET-OMat"}, "values": {"net_doping_per_cm3": [1e+18, 1e+19, 1e+20, 1e+21], "seebeck_coefficient_microvolt_per_K": {"300 K": [395, 199, 55, null], "600 K": [482, 286, 128, null], "900 K": [548, 354, 181, null]}, "seebeck_coefficient_with_scattering_by_density_of_states_microvolt_per_K": {"300 K": [370, 173, 15, null], "600 K": [437, 240, 71, null], "900 K": [490, 294, 120, null]}, "seebeck_coefficient_by_axis_microvolt_per_K": {"a": {"300 K": [395, 199, 55, null], "600 K": [482, 286, 128, null], "900 K": [547, 353, 180, null]}, "c": {"300 K": [null, null, null, null], "600 K": [null, null, null, null], "900 K": [null, null, null, null]}}, "conductivity_over_relaxation_time_1e18_per_ohm_m_s": {"300 K": [0.1, 0.96, 6.0, null], "600 K": [0.076, 0.74, 5.8, null], "900 K": [0.065, 0.64, 5.6, null]}, "conductivity_over_relaxation_time_by_axis_1e18_per_ohm_m_s": {"a": {"300 K": [0.15, 1.4, 9.0, null], "600 K": [0.11, 1.1, 8.7, null], "900 K": [0.097, 0.95, 8.5, null]}, "c": {"300 K": [null, null, null, null], "600 K": [null, null, null, null], "900 K": [null, null, null, null]}}, "undoped_seebeck_coefficient_microvolt_per_K": {"600 K": 168, "900 K": 46}, "undoped_seebeck_coefficient_with_scattering_by_density_of_states_microvolt_per_K": {"600 K": 830, "900 K": 532}, "undoped_seebeck_coefficient_by_axis_microvolt_per_K": {"a": {"600 K": 322, "900 K": 156}, "c": {"600 K": -1322, "900 K": -946}}, "undoped_conductivity_over_relaxation_time_1e18_per_ohm_m_s": {"600 K": 4.3e-05, "900 K": 0.0042}, "undoped_conductivity_over_relaxation_time_by_axis_1e18_per_ohm_m_s": {"a": {"600 K": 5.9e-05, "900 K": 0.0057}, "c": {"600 K": 1.2e-05, "900 K": 0.0013}}, "undoped_carriers_of_each_sign_per_cm3": {"600 K": 340000000000000.0, "900 K": 3.7e+16}, "fermi_level_below_the_valence_band_top_eV": {"300 K": [-0.07, 0.0, 0.12, null], "600 K": [-0.19, -0.06, 0.1, null], "900 K": [-0.33, -0.14, 0.07, null]}, "conductivity_mass_in_electron_masses": {"300 K": [0.28, 0.29, 0.47, null], "600 K": [0.37, 0.38, 0.48, null], "900 K": [0.44, 0.44, 0.5, null]}, "seebeck_mass_in_electron_masses": {"300 K": [0.46, 0.44, 0.4, null], "600 K": [0.46, 0.46, 0.53, null], "900 K": [0.51, 0.52, 0.58, null]}, "highest_power_factor_over_relaxation_time_1e10_W_per_m_K2_s": {"300 K": 4.8, "600 K": 13, "900 K": 22}, "doping_at_that_power_factor_per_cm3": {"300 K": 3e+20, "600 K": 3e+20, "900 K": 3e+20}, "seebeck_coefficient_at_that_power_factor_microvolt_per_K": {"300 K": 55, "600 K": 90, "900 K": 120}, "with_a_coefficient_of_at_least_100_microvolt_per_K": {"highest_power_factor_over_relaxation_time_1e10_W_per_m_K2_s": {"300 K": 3.9, "600 K": 12}, "doping_at_that_power_factor_per_cm3": {"300 K": 1e+19, "600 K": 2e+20}, "seebeck_coefficient_at_that_power_factor_microvolt_per_K": {"300 K": 174, "600 K": 101}}, "gap_of_these_bands_eV": 1.27}, "ground_state": {"method": "r²SCAN+rVV10", "program": "dft", "energy_above_hull_meV_per_atom": 12, "magnetic_order": "none"}, "notes_on_the_results": {"notes": ["The bands are r²SCAN's, corrected by a fit to HSE06's own levels at 46 k-points. Near the edges the fit misses a point that is left out of it by about 2 meV, on average.", "The bands have a gap of 1.27 eV, against a gap of 1.03 eV in r²SCAN with spin–orbit coupling.", "Within 0.3 eV of their top, the valence bands have maxima at the zone-boundary point k = (0, 0, 1.5) (one valley) and at the zone-boundary point k = (0, 0, 1.5) (one valley, 0.18 eV lower). Here k is in the reciprocal axes of the conventional cell. Valleys with a barrier of under 15 meV between them count as one. Where two bands cross, the interpolation can make the crossing look like a valley.", "The sums count the calculated bands' states within 1.2 eV of the band edges, with BoltzTraP2's limit on the Fermi function's argument (fd._FD_XMAX) set to 60. For the second set, our script finds the mean squared velocity at each energy in bins of 0.005 meV, on up to eight randomly shifted k-meshes.", "BoltzTraP2 interpolated the bands from 859 k-points that symmetry leaves distinct, and misses further points near the edges by about 1 meV. The crystal's lattice planes lie up to 11.3 Å apart, so each k-point near a band edge was put on a line of 16 across the zone, at right angles to those planes. As a check, the sums were repeated with lines of half as many, and with a Fourier series that is smoother from one line to the next, each time with other random shifts. That changes the given tables of Seebeck coefficients and conductivities by 5% or less, with a coefficient's size taken as at least 86 μV/K and at most 500. Any that it changes by over 5%, or doesn't give, is null, as is an axis's coefficient wherever its conductivity is. So is any mass or power factor that rests on one, or itself changes by over 10%, or whose best doping isn't settled. The values along an axis are null wherever it conducts under 2% as well as the best, since the fit's errors of a few meV can exceed the bands' own dispersion along it.", "The undoped values hang on the gap, and the coefficient above all on the assumption that electrons and holes have the same relaxation time. At 600 and 900 K they hold only for a perfect crystal, since a real one's defects can outnumber so few carriers. At 300 K so few carriers cross the gap that they aren't given.", "A Seebeck coefficient is also null where the Fermi level would lie over 0.5 eV beyond the gap, which wasn't calculated.", "The values without an axis are for grains of all orientations side by side. It can conduct under 5% as well along c as it does at best, so the coefficient there is of little use, and a few carriers of the other sign can set it.", "The highest power factor is sought among the dopings of 10¹⁷ to 10²¹ per cm³ that give the coefficient the carriers' own sign, and leave the Fermi level within 0.5 eV of the gap. At 300 and 600 K its coefficient is under 100 μV/K in size, so the carriers' own conduction of heat would leave a poor thermoelectric.", "The remaining notes are on the crystal's structure and ground state.", "At its size, the gap in r²SCAN+rVV10 is typically 20 to 40% too narrow, by our tests, and can be under half the real one."]}, "run_times": {"this_property": ["r²SCAN single point, 2 runs (6 atoms): 5 s (100 k-points) and 10 s (338 k-points) on 4 vCPUs (AMD EPYC).", "r²SCAN single point with band energies, 3 runs (6 atoms, 100 k-points): from 6 s (bands at 17 k-points) to 10 s (bands at 60 k-points) on 4 vCPUs (AMD EPYC), summing to 22 s.", "r²SCAN+SOC single point with band energies, 3 runs (6 atoms, 100 k-points): from 5 s (bands at 42 k-points) to 13 s (bands at 114 k-points) on 16 vCPUs (AMD EPYC), summing to 26 s.", "r²SCAN+SOC single point with band energies, 3 runs (6 atoms, 100 k-points): from 9 s (bands at 8 k-points) to 15 s (bands at 26 k-points) on 4 vCPUs (Intel Xeon), summing to 36 s.", "Gaussian-process model of a hybrid's correction to the bands, 3 runs: 1 to 2 s each on 4 vCPUs, summing to 5 s.", "HSE06+SOC single point with band energies, 2 runs (6 atoms, 49 k-points, light settings): 59 s (bands at 17 k-points) and 1.7 min (bands at 21 k-points) on 16 vCPUs (Intel Xeon).", "r²SCAN+SOC single point with band energies, 4 runs (6 atoms, 100 k-points, bands at 164 k-points): 40 to 43 s each on 16 vCPUs (Intel Xeon), summing to 2.8 min.", "BoltzTraP2, band interpolation and Boltzmann transport, 3 runs (6 atoms, 7 bands): from 12 s (439 irreducible k-points) to 19 s (859 irreducible k-points) on 4 vCPUs (AMD EPYC), summing to 50 s.", "BoltzTraP2, band interpolation and search for valleys (6 atoms, 7 bands, 209 irreducible k-points): 3 s on 4 vCPUs (AMD EPYC).", "Together these used 1.7 vCPU-hours."]}}